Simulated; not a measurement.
{"formula": "La2Co2Sn", "space_group": "Cmmm", "property": "altermagnetism and spin splitting", "method": {"name": "r²SCAN", "program": "dft", "known_error": "Its classing of a given order agreed with a second analysis for all 137 antiferromagnets in our tests, so it is as sure as the calculated order and structure."}, "notes": ["The values leave out spin–orbit coupling.", "The remaining notes are on the crystal's structure and ground state.", "r²SCAN puts the magnetic metals Cr, Fe and Co too low in energy beside many of their compounds, so one that has been made can seem unstable, most of all where that element is among its competing phases.", "r²SCAN can give a metal moments that are too large, or that the real one lacks, and can choose the wrong order."], "structure": {"cell": {"a": 3.92, "b": 14.19, "c": 4.271}, "sites": [["La", "4i", 0, 0.1313, 0], ["Co", "4j", 0, 0.2897, 0.5], ["Sn", "2c", 0.5, 0, 0.5]], "relaxed_in": "r²SCAN", "starting_structure": "a calculated one from the Alexandria database"}, "values": {"is_altermagnet": false, "largest_spin_moment_within_a_sphere_μB": 1.64}, "ground_state": {"method": "r²SCAN", "program": "dft", "energy_above_hull_meV_per_atom": 135, "magnetic_order": "antiferromagnetic"}, "notes_on_the_results": {"notes": ["In the calculated order, spins are parallel out to 3.92 Å, and opposed in all of the Co–Co pairs at 4.27 Å and in all at 4.83 Å. The real crystal's pattern can be another.", "It isn't an altermagnet, since a translation takes one spin's atoms to the other's, which makes the two spins' bands the same at every k-point. None of the orders that were searched is one."]}}